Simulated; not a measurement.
{"formula": "Cu2ZnTiS4", "space_group": "I-42m", "property": "phonon spectrum", "method": {"name": "harmonic phonons by finite displacements in r²SCAN", "program": "The DFT code for the forces and phonopy 4.13 for the interpolation, with our own scripts for the force constants and sums", "known_error": "In our tests of r²SCAN on insulators without moments, the highest optical frequency at Γ, without any longitudinal shift, was typically 1.3% from the measured one (91 crystals) and the entropy at 298 K 1.2% (62), with nine in ten within about 6 and 4%, but one soft polar mode was 30% too low."}, "notes": ["The force constants are from frozen waves at 4 distinct wavevectors, on a superlattice that is at least 10 Å across.", "The LO–TO splitting is from Born charges and ε∞ found by perturbation theory with r²SCAN.", "The optical frequencies at Γ are without the shift of the longitudinal modes.", "The sums over the modes are given whether or not the crystal survives to each temperature, and leave out anharmonicity and thermal expansion.", "An instability between the calculated wavevectors could be missed, as could a weak one to a uniform strain.", "The Debye temperature is that of a Debye spectrum with the same mean frequency, and can lie far from the usual one, which rests on the sound waves.", "The dispersion's lines are in the reciprocal axes of the conventional cell, and run from Γ up to the wave that doubles the primitive cell. A point with * is interpolated, which is least sure for the lowest branches, and can make a real mode imaginary. At ζ = 0 the longitudinal modes have their shift for that direction.", "Wavevectors q are in the reciprocal axes of the conventional cell.", "The remaining notes are on the crystal's structure and ground state.", "r²SCAN puts Cu's and Ag's filled d levels too high, so such a compound's gap is typically 0.6 to 1.1 eV too narrow, and can close."], "structure": {"cell": {"a": 5.353, "c": 10.512}, "sites": [["Cu", "4d", 0, 0.5, 0.25], ["Zn", "2a", 0, 0, 0], ["Ti", "2b", 0, 0, 0.5], ["S", "8i", 0.2464, 0.2464, 0.3727]], "relaxed_in": "r²SCAN", "starting_structure": "a calculated one from the Alexandria database"}, "values": {"has_imaginary_modes": false, "highest_frequency_cm-1": 440, "optical_frequencies_at_gamma_cm-1": [75, 82, 82, 100, 100, 108, 162, 176, 176, 255, 255, 273, 282, 287, 287, 297, 297, 363, 400, 400, 411], "highest_longitudinal_frequency_at_gamma_cm-1": 440, "frequencies_at_zone_boundary_cm-1": {"q = (1/2, 1/2, 0)": [50, 57, 63, 70, 72, 85, 88, 103, 151, 159, 166, 169, 256, 261, 262, 276, 282, 288, 290, 304, 366, 407, 407, 426], "q = (1/2, 0, 1/2)": [56, 68, 74, 74, 90, 92, 100, 112, 141, 158, 164, 169, 263, 265, 268, 274, 278, 284, 292, 298, 353, 402, 416, 429], "q = (0, 0, 1)": [62, 62, 67, 67, 67, 99, 102, 102, 119, 152, 182, 182, 256, 256, 274, 274, 278, 281, 281, 303, 363, 403, 403, 439]}, "dispersion_cm-1": {"(ζ, 0, 0)": {"ζ = 0": [0, 0, 0, 75, 82, 83, 100, 102, 108, 162, 176, 180, 255, 261, 273, 282, 287, 294, 297, 297, 363, 400, 411, 433], "ζ = 1/4*": [36, 44, 69, 76, 85, 90, 92, 101, 111, 163, 173, 174, 258, 266, 270, 276, 282, 290, 296, 302, 359, 403, 410, 433], "ζ = 1/2*": [59, 68, 71, 75, 90, 94, 98, 112, 139, 159, 161, 170, 262, 268, 268, 272, 279, 286, 289, 298, 353, 402, 417, 429], "ζ = 3/4*": [64, 65, 68, 76, 78, 98, 100, 106, 132, 152, 175, 179, 259, 259, 272, 276, 279, 280, 286, 298, 357, 403, 415, 430], "ζ = 1": [62, 62, 67, 67, 67, 99, 102, 102, 119, 152, 182, 182, 256, 256, 274, 274, 278, 281, 281, 303, 363, 403, 403, 439]}, "(ζ, ζ, 0)": {"ζ = 0": [0, 0, 0, 75, 82, 83, 100, 102, 108, 162, 176, 180, 255, 261, 273, 282, 287, 294, 297, 297, 363, 400, 411, 433], "ζ = 1/8*": [23, 31, 57, 73, 84, 88, 97, 97, 111, 162, 175, 176, 255, 264, 271, 277, 284, 292, 299, 299, 361, 401, 409, 434], "ζ = 1/4*": [41, 57, 68, 84, 88, 90, 90, 99, 120, 165, 166, 171, 256, 269, 270, 273, 275, 290, 299, 302, 359, 404, 408, 432], "ζ = 3/8*": [49, 62, 70, 70, 82, 88, 89, 100, 142, 159, 167, 169, 256, 264, 265, 272, 281, 286, 295, 303, 363, 406, 408, 428], "ζ = 1/2": [50, 57, 63, 70, 72, 85, 88, 103, 151, 159, 166, 169, 256, 261, 262, 276, 282, 288, 290, 304, 366, 407, 407, 426]}, "(0, 0, ζ)": {"ζ = 0": [0, 0, 0, 75, 82, 82, 100, 100, 108, 162, 176, 176, 255, 255, 277, 282, 287, 287, 297, 297, 363, 400, 400, 440], "ζ = 1/4*": [21, 21, 40, 74, 81, 81, 100, 100, 108, 161, 177, 177, 255, 255, 276, 280, 286, 286, 295, 299, 363, 400, 400, 439], "ζ = 1/2*": [39, 39, 71, 75, 78, 78, 101, 101, 108, 159, 179, 179, 255, 255, 274, 277, 284, 284, 290, 301, 363, 401, 401, 439], "ζ = 3/4*": [54, 54, 68, 73, 73, 96, 102, 102, 112, 155, 181, 181, 256, 256, 273, 275, 282, 282, 283, 303, 363, 402, 402, 439], "ζ = 1": [62, 62, 67, 67, 67, 99, 102, 102, 119, 152, 182, 182, 256, 256, 274, 274, 278, 281, 281, 303, 363, 403, 403, 439]}}, "density_of_states": {"bin_width_cm-1": 25, "percent_of_modes": [0, 2, 12, 15, 5, 3, 11, 2, 0, 0, 16, 16, 1, 0, 4, 0, 9, 4]}, "mean_frequency_cm-1": 212, "mean_frequency_by_element_cm-1": {"Cu": 119, "Zn": 138, "Ti": 259, "S": 265}, "debye_temperature_of_the_mean_frequency_K": 406, "widest_gap_cm-1": 73, "branch_groups": [{"branches": 12, "range_cm-1": [0, 182], "kinetic_energy_percent": {"Cu": 44, "S": 22, "Zn": 20, "Ti": 13}}, {"branches": 8, "range_cm-1": [255, 304], "kinetic_energy_percent": {"S": 84}}, {"branches": 1, "range_cm-1": [353, 368], "kinetic_energy_percent": {"S": 98}}, {"branches": 3, "range_cm-1": [400, 440], "kinetic_energy_percent": {"S": 55, "Ti": 45}}], "zero_point_energy_meV_per_atom": 39.4, "vibrational_free_energy_meV_per_atom": {"50 K": 39, "100 K": 35, "200 K": 18, "298 K": -9, "600 K": -133, "1000 K": -356}, "vibrational_entropy_J_per_K_mol_atoms": {"50 K": 3.7, "100 K": 10.5, "200 K": 22.1, "298 K": 30.6, "600 K": 47.1, "1000 K": 59.6}, "isochoric_heat_capacity_J_per_K_mol_atoms": {"50 K": 6.7, "100 K": 13.2, "200 K": 20.0, "298 K": 22.4, "600 K": 24.3, "1000 K": 24.7}, "isochoric_specific_heat_at_298_K_J_per_g_K": 0.486, "mean_on_site_force_constant_N_per_m": {"Cu": 70, "Zn": 97, "Ti": 248, "S": 152}, "rms_displacement_along_one_axis_at_298_K_Å": {"Cu": 0.129, "Zn": 0.117, "Ti": 0.094, "S": 0.103}, "rms_displacement_along_one_axis_at_0_K_Å": {"Cu": 0.054, "Zn": 0.05, "Ti": 0.046, "S": 0.052}, "rms_displacement_by_axis_at_298_K_Å": {"Cu": {"c": 0.137, "perpendicular to c": 0.125}, "Zn": {"c": 0.116, "perpendicular to c": 0.117}, "Ti": {"c": 0.096, "perpendicular to c": 0.093}, "S": {"c": 0.101, "perpendicular to c": 0.104}}}, "ground_state": {"method": "r²SCAN", "program": "dft", "energy_above_hull_meV_per_atom": 37, "magnetic_order": "none"}, "notes_on_the_results": {"notes": ["The zone's boundary is listed only where a wave doubles the cell. The softest mode there has 41% of its kinetic energy on Cu, 34% on Zn and 24% on S. Zn moves furthest."]}, "run_times": {"this_property": ["r²SCAN single point (8 atoms, 8×8×8 k-mesh): 25 s on 4 vCPUs (Intel Xeon).", "r²SCAN single point, 34 runs: from 12 s (8 atoms, 8×8×8 k-mesh) to 64 s (16 atoms, 256 k-points) on 16 vCPUs, summing to 16 min.", "r²SCAN DFPT permittivity and Born charges with their ground state (8 atoms, 147 k-points, further k-points of its own for the field's response): 21 s on 16 vCPUs (Intel Xeon).", "phonopy, phonon spectrum and thermal properties from given force constants (8 atoms): 2 s on 4 vCPUs (AMD EPYC).", "phonopy, phonon density of states from given force constants (8 atoms): 2 s on 4 vCPUs (AMD EPYC).", "phonopy, phonon dispersion from given force constants (8 atoms): 2 s on 4 vCPUs (AMD EPYC).", "Together these used 4.5 vCPU-hours."]}}